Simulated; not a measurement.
{"formula": "Ti6O", "space_group": "P-31m", "property": "surface energy and work function", "of": {"face": "(0 0 0 1)", "terminations": ["O, with 3 Ti at 1.23 Å beneath it as cut", "3 Ti, with 3 Ti at 2.26 Å beneath it as cut"]}, "method": {"name": "r²SCAN on a slab", "program": "dft", "known_error": "In our r²SCAN tests, work functions were 0.2 eV too low on average and up to 0.7 (37 faces of 16 crystals), and five elements' mean surface energies within 21% of measurement; compounds' are untested."}, "notes": ["The surface stress is rough: in our test on one face of a metal, it went from 0.8 to 1.9 N/m with the mesh and the thickness.", "The cut breaks 39.9 Ti–Ti (2.98 to 3.01 Å) and 13.3 Ti–O (2.09 Å) bonds per nm², for the two new faces together.", "The slab's two sides differ, so its energy and stress are their means, and any pair of numbers is in the order of the terminations.", "The slab is bare and stoichiometric. A learned potential (PET-OMat) chose its cut and starting positions, from which r²SCAN relaxed it, with its middle held. A reconstruction may have been missed, and no other thickness was tried.", "The remaining notes are on the crystal's structure and ground state.", "A real form can lie above another if it is made at high pressure or temperature. DFT can also misrank two forms, as r²SCAN puts rutile above anatase, and hcp Co above bcc."], "structure": {"cell": {"a": 5.104, "c": 4.724}, "sites": [["Ti", "6k", 0.3305, 0, 0.2604], ["O", "1a", 0, 0, 0]], "relaxed_in": "r²SCAN", "starting_structure": "a calculated one from the Materials Project", "slab": {"atoms": 21, "thickness_A": 14.2, "surface_cell": {"a": 5.1, "b": 5.1, "gamma": 120.0}}}, "values": {"mean_surface_energy_J_per_m2": 2.1, "work_function_eV": [4.0, 4.55], "mean_tensile_surface_stress_averaged_over_directions_N_per_m": 0.5, "outer_atoms_move_out_from_slab_middle_A": [{"O": -0.28}, {"Ti": -0.07}]}, "ground_state": {"method": "r²SCAN", "program": "dft", "energy_above_hull_meV_per_atom": 12, "magnetic_order": "none"}, "notes_on_the_results": {"notes": ["Another cut of this face gives 2.08 J/m².", "The remaining notes are on the crystal's structure and ground state.", "The crystal lies 12 meV per atom above another structure of this formula, a measured one (COD 1529015) in space group P-31c."]}, "run_times": {"this_property": ["The learned potential PET-OMat, first guess at the structure, which DFT may not use (7 atoms): 8 s on 4 vCPUs (AMD EPYC).", "The learned potential PET-OMat, screening and relaxations of candidate slabs, 3 runs (at most 112 atoms): from 34 s (1 face) to 3.6 min (13 faces) on 16 vCPUs (AMD EPYC), summing to 5.2 min.", "r²SCAN relaxation in a fixed cell, 4 runs (cell with vacuum): from 20 s (21 atoms, 64 k-points, 4 steps) to 68 s (42 atoms, 40 k-points, 6 steps) on 16 vCPUs (AMD EPYC), summing to 3.0 min.", "r²SCAN single point, 5 runs: from 27 s (21 atoms, 121 k-points, cell with vacuum) to 62 s (42 atoms, 77 k-points, cell with vacuum) on 16 vCPUs (AMD EPYC), summing to 3.5 min.", "r²SCAN single point, 3 runs (7 atoms): from 22 s (1,694 k-points) to 91 s (1,980 k-points) on 4 vCPUs (AMD EPYC), summing to 2.7 min.", "Together these used 3.3 vCPU-hours.", "These runs were for 4 cuts of its faces together."]}}